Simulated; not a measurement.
{"formula": "SbOF", "space_group": "P2_1/m", "property": "spin–orbit splittings at the band edges", "method": {"name": "r²SCAN with spin–orbit coupling", "program": "dft", "known_error": "In our tests on 11 semiconductors with no atom heavier than tellurium, r²SCAN's split-off energies were typically 5% under the measured ones (in Carrier and Wei, arXiv:cond-mat/0403409), while its gaps are usually too narrow, and its spin splittings have had only one test against measurement (Sakano et al., arXiv:1205.3005)."}, "notes": ["The bands, and so the gap, were made self-consistent with spin–orbit coupling, with no atom moved.", "The crystal has an inversion, which with time reversal keeps every level twofold, so no band's spins are split.", "Coordinates of k are in the reciprocal axes of the conventional cell.", "The remaining notes are on the crystal's structure and ground state.", "The gap in r²SCAN+rVV10 is typically 20 to 30% too narrow, by our tests."], "caution": "The crystal's structure or ground state is in some doubt; see the notes after the results.", "values": {"r²SCAN_gap_without_the_coupling_eV": 3.65, "r²SCAN_gap_with_the_coupling_eV": 3.62, "valence_top_at": "zone-boundary point k = (0.5, 0, −0.5)", "conduction_bottom_at": "near k = (0.5, 0.41, −0.5)", "valence_spin_splitting_meV": 0, "valence_spin_splitting_coefficient_α_eV_Å": 0, "conduction_spin_splitting_meV": 0, "conduction_spin_splitting_coefficient_α_eV_Å": 0}, "structure": {"cell": {"a": 4.959, "b": 4.087, "c": 5.608, "beta": 116.84}, "sites": [["Sb", "2e", 0.1501, 0.25, 0.2639], ["O", "2e", 0.9636, 0.25, 0.8643], ["F", "2e", 0.7661, 0.25, 0.2862]], "relaxed_in": "r²SCAN+rVV10", "starting_structure": "a calculated one from the Alexandria database"}, "ground_state": {"method": "r²SCAN+rVV10", "program": "dft", "energy_above_hull_meV_per_atom": 21, "magnetic_order": "none"}, "notes_on_the_results": {"notes": ["Without the coupling, neither edge is a threefold level that lies clear of the other bands, so no split-off energy is given.", "The remaining notes are on the crystal's structure and ground state.", "The crystal's relaxation moved far from the starting structure.", "The crystal lies 21 meV per atom above another structure of this formula, a measured one (COD 1528321) in space group Pnma."]}, "run_times": {"this_property": ["r²SCAN single point, 2 runs (6 atoms): 11 s (100 k-points) and 16 s (360 k-points) on 4 vCPUs (Intel Xeon).", "r²SCAN single point with band energies, 2 runs (6 atoms, 100 k-points): 9 s (bands at 176 k-points) and 9 s (bands at 39 k-points) on 4 vCPUs (Intel Xeon).", "r²SCAN+SOC single point with band energies (6 atoms, 100 k-points, with a search for the band edges over many further k-points): 8 s on 16 vCPUs (Intel Xeon).", "Together these used 5.1 vCPU-minutes."]}}